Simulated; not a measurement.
{"formula": "VFeRhGa", "space_group": "F-43m", "property": "altermagnetism and spin splitting", "method": {"name": "r²SCAN", "program": "dft", "known_error": "Its classing of a given order agreed with a second analysis for all 137 antiferromagnets in our tests, so it is as sure as the calculated order and structure."}, "notes": ["The remaining notes are on the crystal's structure and ground state.", "r²SCAN puts the magnetic metals Cr, Fe and Co too low in energy beside many of their compounds, so one that has been made can seem unstable, most of all where that element is among its competing phases.", "r²SCAN can give a metal moments that are too large, or that the real one lacks, and can choose the wrong order."], "caution": "The crystal's structure or ground state is in some doubt; see the notes after the results.", "values": {"is_altermagnet": false, "largest_spin_moment_within_a_sphere_μB": 2.33}, "structure": {"cell": {"a": 5.92}, "sites": [["V", "4a", 0, 0, 0], ["Fe", "4c", 0.25, 0.25, 0.25], ["Rh", "4d", 0.75, 0.75, 0.75], ["Ga", "4b", 0.5, 0.5, 0.5]], "relaxed_in": "r²SCAN", "starting_structure": "a calculated one from the Open Quantum Materials Database"}, "ground_state": {"method": "r²SCAN", "program": "dft", "energy_above_hull_meV_per_atom": 51, "magnetic_order": "antiferromagnetic"}, "notes_on_the_results": {"notes": ["In the calculated order, spins are opposed in 2/3 of the Fe–Fe pairs at 4.19 Å and in none at 5.92 Å. The real crystal's pattern can be another.", "It isn't an altermagnet, since a translation takes one spin's atoms to the other's, which makes the two spins' bands the same at every k-point. None of the orders that were searched is one.", "The remaining notes are on the crystal's structure and ground state.", "In its magnetic order, a distortion strains the crystal by up to 1.5%, which is averaged out in the structure that is given."]}}